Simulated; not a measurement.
{"formula": "HoPO4", "space_group": "I4_1/amd", "property": "the elastic constants, and the bulk, shear and Young's moduli", "method": {"name": "small strains, starting from the crystal as relaxed in PBE", "program": "our DFT code", "run_in": "PBE", "as_run": ["Our DFT code strained the relaxed crystal, in PBE."], "by_quantity": ["bulk modulus: PBE, Hill's mean"], "in_general": "The cell is strained slightly along each independent direction, its atoms are relaxed, and the elastic constants are read from the stresses, in the ground state's own method and magnetic order. The moduli are Hill's means for a dense polycrystal at 0 K. They say how a perfect crystal gives at first, and nothing of when it yields or breaks. Our DFT code, VASP or ABINIT gives the forces and stresses, and our own scripts fit the constants to them. Outside our DFT code they also relax the atoms, and they correct VASP's stress for its cutoff.", "caveats": ["Our PAW files hold the 4f electrons of Ho in the core, as those of a trivalent ion, so its 4f moments and levels are left out unless a method treats that shell by name."]}, "notes": ["Our DFT code strained the relaxed crystal, in PBE."], "caution": "Some of these results are doubtful; see the notes after them.", "structure": {"origin_choice": 2, "cell": {"a": 6.945, "c": 6.033}, "sites": [["Ho", "4a", 0, 0.75, 0.125], ["P", "4b", 0, 0.25, 0.375], ["O", "16h", 0, 0.0752, 0.2135]], "relaxed_in": "PBE", "starting_structure": "a measured one from the Crystallography Open Database"}, "values": {"bulk_modulus_in_GPa": 138, "shear_modulus_in_GPa": 63, "Young's_modulus_in_GPa": 165}, "notes_on_the_results": {"notes": ["Elastic constants in GPa (atoms relaxed under strains of about 1%, x along a and y in the plane of a and b): C₁₁ = 251, C₁₂ = 27.9, C₁₃ = 94.5, C₃₃ = 357, C₄₄ = 72.4, C₆₆ = 19.7.", "A polycrystal, by Hill's mean: bulk modulus 138 GPa, shear modulus 63.4 GPa, Young's modulus 165 GPa, Poisson's ratio 0.30. The crystal is so anisotropic that the mean is only a rough guide, since Reuss's and Voigt's bounds put the shear modulus between 51.1 and 75.7 GPa."]}, "run_times": {"this_calculation": ["Our DFT code, PBE relaxation in a fixed cell for the elastic constants, 4 runs (12 atoms, 5×5×5 k-mesh): from 22 s (4 steps) to 47 s (7 steps) on 4 vCPUs (Intel Xeon), summing to 2.3 min."]}}